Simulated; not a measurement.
{"series": "A molecule breaks one of a surface atom's bonds (the etchant: HX; the proton's relay: none; the surface: Ge(111), with one H on each top Ge atom; the site: 1; the bond: to *Ge (a back bond); the atom's end groups: HX₂; the atom's bonds to the solid: 1; the added atom: Si)", "what_changes": "the halogen X", "about": "These values are gathered from the members' own records, and the series may have further members that aren't given here. A pair of members is compared in the methods that have both. The methods disagree on it if two put it in opposite orders, each by more than any stated margin, and it's otherwise too close to tell if one is within that margin. Signs are counted likewise. A percentage is null where the mean size is within the margin. Agreement between methods doesn't show that they're right.", "quantities": [{"quantity": "the barrier from the lowest earlier minimum on the surface to the saddle, in eV", "methods_and_checks": ["Plane-wave PAW DFT on slabs in VASP 6.6.1, with no zero-point terms. A learned potential proposed the structures, r²SCAN+rVV10 converged them, and any other method is a single point on those. Where 17 saddles from the same search were set against experiments, mostly for small molecules on silicon and metals, r²SCAN+rVV10's energy from the gas was off by 0.38 eV on average (70% of their mean size), and too low in 16. Against seven measured activation energies of eliminations from silanes, halodisilanes and germanes in the gas, r²SCAN+rVV10 with zero-point terms was off by 0.18 eV on average (8%), and missed our mark on the changes between like reactions (0.28 eV off, or about 100% of their mean size). On those molecules ωB97M-V (7%) and CCSD(T) (5%) met our marks. The highest step of one atom's removal didn't predict the measured activation energies of eight whole etches of Si and SiO₂, and missed our mark. Three of those, all by halogens or their atoms, had a stage for which no path to a stable product was found, and the other five were off by 0.8 eV on average (about 80%). These checks, and any counts of repeated searches, are from calculations in our DFT code, another code. The quickest 26 of 28 steps that were searched afresh in both codes had the same sort of outcome, though in one a search found only a part of the path. Their r²SCAN+rVV10 barriers and other energies differed by a mean 0.018 eV (under 2%), and by at most 0.05 eV but for two reaction energies (0.13 and 0.28 eV), whose searches probably found different products. The other 2 weren't compared. RPBE has no dispersion term, so can put a state that dispersion binds, as it does a large adsorbed molecule, far too high. The methods' agreement is therefore also counted without it. A value “on a cluster” is a hybrid's on the slab, corrected to the named method on a cluster that is cut from it, and so isn't independent of that hybrid's."], "members": [{"member": "F", "r²SCAN+rVV10": 1.28, "CCSD(T) on a cluster": 1.67, "HSE06-D3(BJ)": 1.48, "rev-vdW-DF2": 1.26, "RPBE": 1.41, "ωB97M-V on a cluster": 1.51}, {"member": "Cl", "r²SCAN+rVV10": 1.47, "HSE06-D3(BJ)": 1.61, "rev-vdW-DF2": 1.41, "RPBE": 1.63, "ωB97M-V on a cluster": 1.76}], "agreement": {"margin": 0.03, "all methods but CCSD(T) on a cluster and RPBE and ωB97M-V on a cluster": {"on_each_member's_sign": {"agree": 2, "disagree": 0}, "on_each_pair's_order": {"agree": 1, "disagree": 0}}, "all methods": {"on_each_member's_sign": {"agree": 2, "disagree": 0}, "on_each_pair's_order": {"agree": 1, "disagree": 0}}, "HSE06-D3(BJ) against r²SCAN+rVV10": {"on_each_member's_sign": {"agree": 2, "disagree": 0}, "on_each_pair's_order": {"agree": 1, "disagree": 0}, "mean_difference": 0.17, "mean_absolute_difference_as_percent_of_the_mean_size": 12.4, "mean_absolute_difference_in_changes_between_members_as_percent_of_their_mean_size": 31.6}, "rev-vdW-DF2 against r²SCAN+rVV10": {"on_each_member's_sign": {"agree": 2, "disagree": 0}, "on_each_pair's_order": {"agree": 1, "disagree": 0}, "mean_difference": -0.04, "mean_absolute_difference_as_percent_of_the_mean_size": 2.9, "mean_absolute_difference_in_changes_between_members_as_percent_of_their_mean_size": 21.1}, "RPBE against r²SCAN+rVV10": {"on_each_member's_sign": {"agree": 2, "disagree": 0}, "on_each_pair's_order": {"agree": 1, "disagree": 0}, "mean_difference": 0.145, "mean_absolute_difference_as_percent_of_the_mean_size": 10.5, "mean_absolute_difference_in_changes_between_members_as_percent_of_their_mean_size": 15.8}, "ωB97M-V on a cluster against r²SCAN+rVV10": {"on_each_member's_sign": {"agree": 2, "disagree": 0}, "on_each_pair's_order": {"agree": 1, "disagree": 0}, "mean_difference": 0.26, "mean_absolute_difference_as_percent_of_the_mean_size": 18.9, "mean_absolute_difference_in_changes_between_members_as_percent_of_their_mean_size": 31.6}}}, {"quantity": "the largest rise on the whole way from the reactants to the products, any desorption included, in eV", "methods_and_checks": ["Plane-wave PAW DFT on slabs in VASP 6.6.1, with no zero-point terms. A learned potential proposed the structures, r²SCAN+rVV10 converged them, and any other method is a single point on those. Where 17 saddles from the same search were set against experiments, mostly for small molecules on silicon and metals, r²SCAN+rVV10's energy from the gas was off by 0.38 eV on average (70% of their mean size), and too low in 16. Against seven measured activation energies of eliminations from silanes, halodisilanes and germanes in the gas, r²SCAN+rVV10 with zero-point terms was off by 0.18 eV on average (8%), and missed our mark on the changes between like reactions (0.28 eV off, or about 100% of their mean size). On those molecules ωB97M-V (7%) and CCSD(T) (5%) met our marks. The highest step of one atom's removal didn't predict the measured activation energies of eight whole etches of Si and SiO₂, and missed our mark. Three of those, all by halogens or their atoms, had a stage for which no path to a stable product was found, and the other five were off by 0.8 eV on average (about 80%). These checks, and any counts of repeated searches, are from calculations in our DFT code, another code. The quickest 26 of 28 steps that were searched afresh in both codes had the same sort of outcome, though in one a search found only a part of the path. Their r²SCAN+rVV10 barriers and other energies differed by a mean 0.018 eV (under 2%), and by at most 0.05 eV but for two reaction energies (0.13 and 0.28 eV), whose searches probably found different products. The other 2 weren't compared. RPBE has no dispersion term, so can put a state that dispersion binds, as it does a large adsorbed molecule, far too high. The methods' agreement is therefore also counted without it. A value “on a cluster” is a hybrid's on the slab, corrected to the named method on a cluster that is cut from it, and so isn't independent of that hybrid's."], "members": [{"member": "F", "r²SCAN+rVV10": 1.28, "CCSD(T) on a cluster": 1.67, "HSE06-D3(BJ)": 1.48, "rev-vdW-DF2": 1.26, "RPBE": 1.41, "ωB97M-V on a cluster": 1.51}, {"member": "Cl", "r²SCAN+rVV10": 1.47, "HSE06-D3(BJ)": 1.61, "rev-vdW-DF2": 1.41, "RPBE": 1.69, "ωB97M-V on a cluster": 1.76}], "agreement": {"margin": 0.03, "all methods but CCSD(T) on a cluster and RPBE and ωB97M-V on a cluster": {"on_each_member's_sign": {"agree": 2, "disagree": 0}, "on_each_pair's_order": {"agree": 1, "disagree": 0}}, "all methods": {"on_each_member's_sign": {"agree": 2, "disagree": 0}, "on_each_pair's_order": {"agree": 1, "disagree": 0}}, "HSE06-D3(BJ) against r²SCAN+rVV10": {"on_each_member's_sign": {"agree": 2, "disagree": 0}, "on_each_pair's_order": {"agree": 1, "disagree": 0}, "mean_difference": 0.17, "mean_absolute_difference_as_percent_of_the_mean_size": 12.4, "mean_absolute_difference_in_changes_between_members_as_percent_of_their_mean_size": 31.6}, "rev-vdW-DF2 against r²SCAN+rVV10": {"on_each_member's_sign": {"agree": 2, "disagree": 0}, "on_each_pair's_order": {"agree": 1, "disagree": 0}, "mean_difference": -0.04, "mean_absolute_difference_as_percent_of_the_mean_size": 2.9, "mean_absolute_difference_in_changes_between_members_as_percent_of_their_mean_size": 21.1}, "RPBE against r²SCAN+rVV10": {"on_each_member's_sign": {"agree": 2, "disagree": 0}, "on_each_pair's_order": {"agree": 1, "disagree": 0}, "mean_difference": 0.175, "mean_absolute_difference_as_percent_of_the_mean_size": 12.7, "mean_absolute_difference_in_changes_between_members_as_percent_of_their_mean_size": 47.4}, "ωB97M-V on a cluster against r²SCAN+rVV10": {"on_each_member's_sign": {"agree": 2, "disagree": 0}, "on_each_pair's_order": {"agree": 1, "disagree": 0}, "mean_difference": 0.26, "mean_absolute_difference_as_percent_of_the_mean_size": 18.9, "mean_absolute_difference_in_changes_between_members_as_percent_of_their_mean_size": 31.6}}}, {"quantity": "the saddle's energy from the gas, in eV", "methods_and_checks": ["Plane-wave PAW DFT on slabs in VASP 6.6.1, with no zero-point terms. A learned potential proposed the structures, r²SCAN+rVV10 converged them, and any other method is a single point on those. Where 17 saddles from the same search were set against experiments, mostly for small molecules on silicon and metals, r²SCAN+rVV10's energy from the gas was off by 0.38 eV on average (70% of their mean size), and too low in 16. Against seven measured activation energies of eliminations from silanes, halodisilanes and germanes in the gas, r²SCAN+rVV10 with zero-point terms was off by 0.18 eV on average (8%), and missed our mark on the changes between like reactions (0.28 eV off, or about 100% of their mean size). On those molecules ωB97M-V (7%) and CCSD(T) (5%) met our marks. The highest step of one atom's removal didn't predict the measured activation energies of eight whole etches of Si and SiO₂, and missed our mark. Three of those, all by halogens or their atoms, had a stage for which no path to a stable product was found, and the other five were off by 0.8 eV on average (about 80%). These checks, and any counts of repeated searches, are from calculations in our DFT code, another code. The quickest 26 of 28 steps that were searched afresh in both codes had the same sort of outcome, though in one a search found only a part of the path. Their r²SCAN+rVV10 barriers and other energies differed by a mean 0.018 eV (under 2%), and by at most 0.05 eV but for two reaction energies (0.13 and 0.28 eV), whose searches probably found different products. The other 2 weren't compared. RPBE has no dispersion term, so can put a state that dispersion binds, as it does a large adsorbed molecule, far too high. The methods' agreement is therefore also counted without it. A value “on a cluster” is a hybrid's on the slab, corrected to the named method on a cluster that is cut from it, and so isn't independent of that hybrid's."], "members": [{"member": "F", "r²SCAN+rVV10": 1.01, "CCSD(T) on a cluster": 1.46, "HSE06-D3(BJ)": 1.25, "rev-vdW-DF2": 1.03, "RPBE": 1.4, "ωB97M-V on a cluster": 1.29}, {"member": "Cl", "r²SCAN+rVV10": 1.27, "HSE06-D3(BJ)": 1.37, "rev-vdW-DF2": 1.2, "RPBE": 1.69, "ωB97M-V on a cluster": 1.55}], "agreement": {"margin": 0.03, "all methods but CCSD(T) on a cluster and RPBE and ωB97M-V on a cluster": {"on_each_member's_sign": {"agree": 2, "disagree": 0}, "on_each_pair's_order": {"agree": 1, "disagree": 0}}, "all methods": {"on_each_member's_sign": {"agree": 2, "disagree": 0}, "on_each_pair's_order": {"agree": 1, "disagree": 0}}, "HSE06-D3(BJ) against r²SCAN+rVV10": {"on_each_member's_sign": {"agree": 2, "disagree": 0}, "on_each_pair's_order": {"agree": 1, "disagree": 0}, "mean_difference": 0.17, "mean_absolute_difference_as_percent_of_the_mean_size": 14.9, "mean_absolute_difference_in_changes_between_members_as_percent_of_their_mean_size": 53.8}, "rev-vdW-DF2 against r²SCAN+rVV10": {"on_each_member's_sign": {"agree": 2, "disagree": 0}, "on_each_pair's_order": {"agree": 1, "disagree": 0}, "mean_difference": -0.025, "mean_absolute_difference_as_percent_of_the_mean_size": 3.9, "mean_absolute_difference_in_changes_between_members_as_percent_of_their_mean_size": 34.6}, "RPBE against r²SCAN+rVV10": {"on_each_member's_sign": {"agree": 2, "disagree": 0}, "on_each_pair's_order": {"agree": 1, "disagree": 0}, "mean_difference": 0.405, "mean_absolute_difference_as_percent_of_the_mean_size": 35.5, "mean_absolute_difference_in_changes_between_members_as_percent_of_their_mean_size": 11.5}, "ωB97M-V on a cluster against r²SCAN+rVV10": {"on_each_member's_sign": {"agree": 2, "disagree": 0}, "on_each_pair's_order": {"agree": 1, "disagree": 0}, "mean_difference": 0.28, "mean_absolute_difference_as_percent_of_the_mean_size": 24.6, "mean_absolute_difference_in_changes_between_members_as_percent_of_their_mean_size": 0.0}}}, {"quantity": "the adsorption energy, in eV", "methods_and_checks": ["Plane-wave PAW DFT on slabs in VASP 6.6.1, with no zero-point terms. A learned potential proposed the structures, r²SCAN+rVV10 converged them, and any other method is a single point on those. Where 17 saddles from the same search were set against experiments, mostly for small molecules on silicon and metals, r²SCAN+rVV10's energy from the gas was off by 0.38 eV on average (70% of their mean size), and too low in 16. Against seven measured activation energies of eliminations from silanes, halodisilanes and germanes in the gas, r²SCAN+rVV10 with zero-point terms was off by 0.18 eV on average (8%), and missed our mark on the changes between like reactions (0.28 eV off, or about 100% of their mean size). On those molecules ωB97M-V (7%) and CCSD(T) (5%) met our marks. The highest step of one atom's removal didn't predict the measured activation energies of eight whole etches of Si and SiO₂, and missed our mark. Three of those, all by halogens or their atoms, had a stage for which no path to a stable product was found, and the other five were off by 0.8 eV on average (about 80%). These checks, and any counts of repeated searches, are from calculations in our DFT code, another code. The quickest 26 of 28 steps that were searched afresh in both codes had the same sort of outcome, though in one a search found only a part of the path. Their r²SCAN+rVV10 barriers and other energies differed by a mean 0.018 eV (under 2%), and by at most 0.05 eV but for two reaction energies (0.13 and 0.28 eV), whose searches probably found different products. The other 2 weren't compared. RPBE has no dispersion term, so can put a state that dispersion binds, as it does a large adsorbed molecule, far too high. The methods' agreement is therefore also counted without it. A value “on a cluster” is a hybrid's on the slab, corrected to the named method on a cluster that is cut from it, and so isn't independent of that hybrid's."], "members": [{"member": "F", "r²SCAN+rVV10": -0.27, "CCSD(T) on a cluster": -0.21, "HSE06-D3(BJ)": -0.23, "rev-vdW-DF2": -0.23, "RPBE": -0.01, "ωB97M-V on a cluster": -0.22}, {"member": "Cl", "r²SCAN+rVV10": -0.2, "HSE06-D3(BJ)": -0.24, "rev-vdW-DF2": -0.21, "RPBE": 0.06, "ωB97M-V on a cluster": -0.21}], "agreement": {"margin": 0.03, "all methods but CCSD(T) on a cluster and RPBE and ωB97M-V on a cluster": {"on_each_member's_sign": {"agree": 2, "disagree": 0}, "on_each_pair's_order": {"agree": 0, "disagree": 0, "too_close_to_tell": 1}}, "all methods": {"on_each_member's_sign": {"agree": 0, "disagree": 1, "too_close_to_tell": 1}, "on_each_pair's_order": {"agree": 0, "disagree": 0, "too_close_to_tell": 1}}, "HSE06-D3(BJ) against r²SCAN+rVV10": {"on_each_member's_sign": {"agree": 2, "disagree": 0}, "on_each_pair's_order": {"agree": 0, "disagree": 0, "too_close_to_tell": 1}, "mean_difference": 0.0, "mean_absolute_difference_as_percent_of_the_mean_size": 17.0, "mean_absolute_difference_in_changes_between_members_as_percent_of_their_mean_size": 114.3}, "rev-vdW-DF2 against r²SCAN+rVV10": {"on_each_member's_sign": {"agree": 2, "disagree": 0}, "on_each_pair's_order": {"agree": 0, "disagree": 0, "too_close_to_tell": 1}, "mean_difference": 0.015, "mean_absolute_difference_as_percent_of_the_mean_size": 10.6, "mean_absolute_difference_in_changes_between_members_as_percent_of_their_mean_size": 71.4}, "RPBE against r²SCAN+rVV10": {"on_each_member's_sign": {"agree": 0, "disagree": 1, "too_close_to_tell": 1}, "on_each_pair's_order": {"agree": 1, "disagree": 0}, "mean_difference": 0.26, "mean_absolute_difference_as_percent_of_the_mean_size": 110.6, "mean_absolute_difference_in_changes_between_members_as_percent_of_their_mean_size": 0.0}, "ωB97M-V on a cluster against r²SCAN+rVV10": {"on_each_member's_sign": {"agree": 2, "disagree": 0}, "on_each_pair's_order": {"agree": 0, "disagree": 0, "too_close_to_tell": 1}, "mean_difference": 0.02, "mean_absolute_difference_as_percent_of_the_mean_size": 12.8, "mean_absolute_difference_in_changes_between_members_as_percent_of_their_mean_size": 85.7}}}, {"quantity": "the reaction energy, in eV", "methods_and_checks": ["Plane-wave PAW DFT on slabs in VASP 6.6.1, with no zero-point terms. A learned potential proposed the structures, r²SCAN+rVV10 converged them, and any other method is a single point on those. Where 17 saddles from the same search were set against experiments, mostly for small molecules on silicon and metals, r²SCAN+rVV10's energy from the gas was off by 0.38 eV on average (70% of their mean size), and too low in 16. Against seven measured activation energies of eliminations from silanes, halodisilanes and germanes in the gas, r²SCAN+rVV10 with zero-point terms was off by 0.18 eV on average (8%), and missed our mark on the changes between like reactions (0.28 eV off, or about 100% of their mean size). On those molecules ωB97M-V (7%) and CCSD(T) (5%) met our marks. The highest step of one atom's removal didn't predict the measured activation energies of eight whole etches of Si and SiO₂, and missed our mark. Three of those, all by halogens or their atoms, had a stage for which no path to a stable product was found, and the other five were off by 0.8 eV on average (about 80%). These checks, and any counts of repeated searches, are from calculations in our DFT code, another code. The quickest 26 of 28 steps that were searched afresh in both codes had the same sort of outcome, though in one a search found only a part of the path. Their r²SCAN+rVV10 barriers and other energies differed by a mean 0.018 eV (under 2%), and by at most 0.05 eV but for two reaction energies (0.13 and 0.28 eV), whose searches probably found different products. The other 2 weren't compared. RPBE has no dispersion term, so can put a state that dispersion binds, as it does a large adsorbed molecule, far too high. The methods' agreement is therefore also counted without it. A value “on a cluster” is a hybrid's on the slab, corrected to the named method on a cluster that is cut from it, and so isn't independent of that hybrid's."], "members": [{"member": "F", "r²SCAN+rVV10": -1.3, "CCSD(T) on a cluster": -1.28, "HSE06-D3(BJ)": -1.05, "rev-vdW-DF2": -1.13, "RPBE": -1.34, "ωB97M-V on a cluster": -1.24}, {"member": "Cl", "r²SCAN+rVV10": -0.47, "HSE06-D3(BJ)": -0.2, "rev-vdW-DF2": -0.36, "RPBE": -0.81, "ωB97M-V on a cluster": -0.36}], "agreement": {"margin": 0.03, "all methods but CCSD(T) on a cluster and RPBE and ωB97M-V on a cluster": {"on_each_member's_sign": {"agree": 2, "disagree": 0}, "on_each_pair's_order": {"agree": 1, "disagree": 0}}, "all methods": {"on_each_member's_sign": {"agree": 2, "disagree": 0}, "on_each_pair's_order": {"agree": 1, "disagree": 0}}, "HSE06-D3(BJ) against r²SCAN+rVV10": {"on_each_member's_sign": {"agree": 2, "disagree": 0}, "on_each_pair's_order": {"agree": 1, "disagree": 0}, "mean_difference": 0.26, "mean_absolute_difference_as_percent_of_the_mean_size": 29.4, "mean_absolute_difference_in_changes_between_members_as_percent_of_their_mean_size": 2.4}, "rev-vdW-DF2 against r²SCAN+rVV10": {"on_each_member's_sign": {"agree": 2, "disagree": 0}, "on_each_pair's_order": {"agree": 1, "disagree": 0}, "mean_difference": 0.14, "mean_absolute_difference_as_percent_of_the_mean_size": 15.8, "mean_absolute_difference_in_changes_between_members_as_percent_of_their_mean_size": 7.2}, "RPBE against r²SCAN+rVV10": {"on_each_member's_sign": {"agree": 2, "disagree": 0}, "on_each_pair's_order": {"agree": 1, "disagree": 0}, "mean_difference": -0.19, "mean_absolute_difference_as_percent_of_the_mean_size": 21.5, "mean_absolute_difference_in_changes_between_members_as_percent_of_their_mean_size": 36.1}, "ωB97M-V on a cluster against r²SCAN+rVV10": {"on_each_member's_sign": {"agree": 2, "disagree": 0}, "on_each_pair's_order": {"agree": 1, "disagree": 0}, "mean_difference": 0.085, "mean_absolute_difference_as_percent_of_the_mean_size": 9.6, "mean_absolute_difference_in_changes_between_members_as_percent_of_their_mean_size": 6.0}}}]}